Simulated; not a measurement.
{"formula": "Ag3ZrF7", "space_group": "Cm", "property": "Raman spectrum", "method": {"name": "harmonic modes at Γ, from force constants, Born charges and Raman tensors by perturbation theory in r²SCAN, with Placzek's formula for a powder's areas at 532 nm and 300 K, off resonance", "program": "The DFT code, with our own scripts for the modes, their symmetries and their areas", "known_error": "In our tests on 40 insulators, half of 110 measured Raman lines were met within 1.4%, and nine in ten within 7%; the line of largest area was the one that is measured strongest in 8 of 10 crystals (whose spectra we took from memory), and no efficiency was set against a measured one."}, "notes": ["Strongest means of largest area. Widths aren't calculated, and a narrow line may stand taller.", "Only a few kinds of bond are examined in naming a mode's motion, so it may also stretch others.", "Stability away from Γ wasn't calculated.", "The remaining notes are on the crystal's structure and ground state.", "r²SCAN puts Cu's and Ag's filled d levels too high, so such a compound's gap is typically 1 to 2 eV too narrow, and can close."], "caution": "Some of these results are doubtful; see the notes after them.", "values": {"lines_allowed_by_symmetry": 30, "strongest_line_cm-1": 546, "strongest_line_percent_of_area": 19, "strongest_line_efficiency_1e-9_per_cm_per_sr": 43, "total_efficiency_1e-9_per_cm_per_sr": 230, "lines": [{"frequency_cm-1": 20, "symmetry": "A″", "area_percent_of_strongest": null, "kinetic_energy_and_motion": "F 50%, Ag 45%"}, {"frequency_cm-1": 43, "symmetry": "A′", "area_percent_of_strongest": null, "kinetic_energy_and_motion": "Ag 71%, F 29%"}, {"frequency_cm-1": 53, "symmetry": "A″", "area_percent_of_strongest": 11, "kinetic_energy_and_motion": "Ag 74%, F 26%"}, {"frequency_cm-1": 65, "symmetry": "A′", "area_percent_of_strongest": 17, "kinetic_energy_and_motion": "Ag 54%, F 40%"}, {"frequency_cm-1": 81, "symmetry": "A′", "area_percent_of_strongest": 77, "kinetic_energy_and_motion": "Ag 56%, F 42%"}, {"frequency_cm-1": 91, "symmetry": "A″", "area_percent_of_strongest": 9, "kinetic_energy_and_motion": "Ag 55%, F 45%"}, {"frequency_cm-1": 98, "symmetry": "A′", "area_percent_of_strongest": 18, "kinetic_energy_and_motion": "Ag 84%"}, {"frequency_cm-1": 102, "symmetry": "A″", "area_percent_of_strongest": 17, "kinetic_energy_and_motion": "F 54%, Ag 46%"}, {"frequency_cm-1": 113, "symmetry": "A″", "area_percent_of_strongest": 8, "kinetic_energy_and_motion": "F 65%, Ag 24%"}, {"frequency_cm-1": 119, "symmetry": "A′", "area_percent_of_strongest": 34, "kinetic_energy_and_motion": "F 65%, Ag 23%"}, {"frequency_cm-1": 121, "symmetry": "A″", "area_percent_of_strongest": 8, "kinetic_energy_and_motion": "Ag 65%, F 34%"}, {"frequency_cm-1": 148, "symmetry": "A″", "area_percent_of_strongest": "<1", "kinetic_energy_and_motion": "F 67%, Ag 29%"}, {"frequency_cm-1": 160, "symmetry": "A′", "area_percent_of_strongest": 9, "kinetic_energy_and_motion": "F 54%, Ag 35%"}, {"frequency_cm-1": 168, "symmetry": "A′", "area_percent_of_strongest": 5, "kinetic_energy_and_motion": "Ag 47%, F 32%, Zr 21%"}, {"frequency_cm-1": 203, "symmetry": "A′", "area_percent_of_strongest": 50, "kinetic_energy_and_motion": "F 95%"}, {"frequency_cm-1": 205, "symmetry": "A″", "area_percent_of_strongest": 9, "kinetic_energy_and_motion": "F 97%"}, {"frequency_cm-1": 240, "symmetry": "A″", "area_percent_of_strongest": 2, "kinetic_energy_and_motion": "F 67%, Zr 32%"}, {"frequency_cm-1": 256, "symmetry": "A′", "area_percent_of_strongest": 25, "kinetic_energy_and_motion": "F 96%"}, {"frequency_cm-1": 266, "symmetry": "A′", "area_percent_of_strongest": 6, "kinetic_energy_and_motion": "F 70%, Zr 26%"}, {"frequency_cm-1": 278, "symmetry": "A′", "area_percent_of_strongest": 4, "kinetic_energy_and_motion": "F 75%, Zr 23%"}, {"frequency_cm-1": 279, "symmetry": "A″", "area_percent_of_strongest": 4, "kinetic_energy_and_motion": "F 98%"}, {"frequency_cm-1": 322, "symmetry": "A′", "area_percent_of_strongest": 18, "kinetic_energy_and_motion": "F 98%; stretches Zr–F"}, {"frequency_cm-1": 330, "symmetry": "A″", "area_percent_of_strongest": 14, "kinetic_energy_and_motion": "F 98%"}, {"frequency_cm-1": 345, "symmetry": "A′", "area_percent_of_strongest": 25, "kinetic_energy_and_motion": "F 99%"}, {"frequency_cm-1": 386, "symmetry": "A′", "area_percent_of_strongest": 14, "kinetic_energy_and_motion": "F 93%; stretches Zr–F"}, {"frequency_cm-1": 399, "symmetry": "A″", "area_percent_of_strongest": 24, "kinetic_energy_and_motion": "F 89%; stretches Zr–F"}, {"frequency_cm-1": 432, "symmetry": "A′", "area_percent_of_strongest": 10, "kinetic_energy_and_motion": "F 82%, Zr 18%; stretches Zr–F"}, {"frequency_cm-1": 437, "symmetry": "A′", "area_percent_of_strongest": 11, "kinetic_energy_and_motion": "F 73%, Zr 27%; stretches Zr–F"}, {"frequency_cm-1": 447, "symmetry": "A″", "area_percent_of_strongest": 4, "kinetic_energy_and_motion": "F 85%, Zr 15%; stretches Zr–F"}, {"frequency_cm-1": 546, "symmetry": "A′", "area_percent_of_strongest": 100, "kinetic_energy_and_motion": "F 99%; stretches Zr–F"}], "optical_modes_by_where_symmetry_allows_them": {"Raman and infrared": "17A′ + 13A″"}, "mean_electronic_permittivity": 2.95}, "structure": {"cell": {"a": 7.73, "b": 7.612, "c": 6.272, "beta": 119.99}, "sites": [["Ag", "2a", 0, 0, 0], ["Ag", "4b", 0.0103, 0.214, 0.6062], ["Zr", "2a", 0.5563, 0, 0.1073], ["F", "2a", 0.3392, 0, 0.2043], ["F", "2a", 0.6304, 0, 0.8292], ["F", "2a", 0.8697, 0, 0.2804], ["F", "4b", 0.1453, 0.2884, 0.338], ["F", "4b", 0.3651, 0.1892, 0.8626]], "relaxed_in": "r²SCAN", "starting_structure": "a calculated one from the Alexandria database"}, "ground_state": {"method": "r²SCAN", "program": "dft", "energy_above_hull_meV_per_atom": 15, "magnetic_order": "none"}, "notes_on_the_results": {"notes": ["Its lines under 50 cm⁻¹ aren't counted among the strongest, in the shares or in the efficiencies. They lie close to the laser's own line, and their areas go nearly as the inverse square of an unsure frequency. As calculated, and in percent of the strongest line above 50 cm⁻¹, those areas are 39 at 20 and 119 at 43 cm⁻¹.", "The line at 81 cm⁻¹ is 77% as strong as the strongest, so the calculation's error could make them change places.", "In the vibration at 546 cm⁻¹, with the largest move of an atom taken as 0.1 Å, the first-order changes of length include +0.05 to +0.11 Å for Zr–F (2.04 to 2.10 Å long, and changing most at 2.05) and −0.08 to −0.02 Å for Ag–F (2.27 to 2.56 Å long, and changing most at 2.27).", "For the three strongest lines above 50 cm⁻¹, the sites with at least 15% of the kinetic energy are: F4 (38%), F5 (23%) and F1 (20%) in the A′ line at 546 cm⁻¹; Ag1 (35%) and Ag2 (22%) in the A′ line at 81 cm⁻¹; F5 (60%) and F4 (20%) in the A′ line at 203 cm⁻¹. An element's sites are numbered in the structure's order.", "With a least direct gap of only 2.13 eV in r²SCAN, the Raman strengths are rough, and in our test a gap of 1.2 eV gave ZnO the wrong strongest line. They grow fast as a gap narrows, so any error in the gap shows in them, and a laser of 2.33 eV that is near the real gap, or above it, gives other strengths, by resonance.", "The polar mode at 20 cm⁻¹ is so soft that a small error in the forces would move it far.", "Polar modes are given at their transverse frequencies, with only the Raman area that is scattered within about 15 cm⁻¹ of those. Their longitudinal and oblique waves scatter at other frequencies, up to 554 cm⁻¹, and are left out of the lines, the total and the shares.", "The remaining notes are on the crystal's structure and ground state.", "In a separate calculation of its elastic constants at 0 K, a strain lowered the structure's energy, so it came out mechanically unstable. These values are for it undistorted."]}, "run_times": {"this_property": ["r²SCAN DFPT Γ-point phonons, permittivity and Born charges with their ground state (11 atoms, 100 k-points, further k-points of its own for the field's response): 79 s on 16 vCPUs (Intel Xeon).", "r²SCAN DFPT Raman tensors and χ⁽²⁾ with their ground state (11 atoms, 100 k-points, further k-points of its own for the field's response): 3.3 min on 16 vCPUs (Intel Xeon).", "Together these used 74 vCPU-minutes."]}}